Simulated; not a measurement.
{"formula": "Sr2MnWO6", "space_group": "Fm-3m", "property": "effective masses", "method": {"name": "r²SCAN+U without spin–orbit coupling or phonons, as the bare bands' conductivity masses, averaged over each edge's carriers at 300 K", "program": "The DFT code and BoltzTraP2 26.3.1"}, "notes": ["The distance to the next band is the least at one k-point, among the states within 0.1 eV of the edge.", "The masses are averaged over magnetic domains.", "Spin–orbit coupling on its heavy atoms can change the masses markedly.", "The moments are held in their order, which a real crystal may have lost at 300 K. Another order, even of nearly the same energy, can halve or double a heavy mass.", "These masses can depend strongly on the U, and with the same U two codes differed by a quarter in one of our tests. Real carriers in such a crystal may hop as small polarons, which are left out.", "The remaining notes are on the crystal's structure and ground state.", "In our tests on oxides of divalent Mn or Ni, the gap in r²SCAN with a U was mostly too narrow, by up to 1.8 eV.", "r²SCAN+U can choose the wrong magnetic order, or give one to a crystal that really has none."], "caution": "Some of these results are doubtful; see the notes after them.", "values": {"electron_mass_mₑ": 2.1, "electron_density_of_states_mass_mₑ": 5.7, "effective_density_of_conduction_states_at_300_K_per_cm3": 3.4e+20, "distance_to_the_next_conduction_band_of_its_spin_eV": 0.08, "hole_mass_mₑ": 9.7, "hole_density_of_states_mass_mₑ": 16, "effective_density_of_valence_states_at_300_K_per_cm3": 1.6e+21, "distance_to_the_next_valence_band_of_its_spin_eV": 0.01}, "structure": {"cell": {"a": 8.054}, "sites": [["Sr", "8c", 0.25, 0.25, 0.25], ["Mn", "4a", 0, 0, 0], ["W", "4b", 0.5, 0.5, 0.5], ["O", "24e", 0.2625, 0, 0]], "relaxed_in": "r²SCAN+U (U = 1.7 eV on Mn and 3 eV on W)", "starting_structure": "a calculated one from the Materials Project"}, "ground_state": {"method": "r²SCAN+U", "program": "dft", "energy_above_hull_meV_per_atom": 28, "magnetic_order": "antiferromagnetic"}, "notes_on_the_results": {"notes": ["The magnetic cell is twice as large as the crystal's primitive cell. That folds the bands, so the next band can be the same one, brought from another wavevector.", "The remaining notes are on the crystal's structure and ground state.", "The crystal lies 28 meV per atom above another structure of this formula, a measured one (COD 1532958) in space group P2_1/c."], "on_the_method": {"known_error": "We have no test on magnets or on bands as narrow as its holes', whose masses depend strongly on the functional and the U, and whose real carriers often hop as small polarons."}}, "run_times": {"this_property": ["r²SCAN+U single point with band energies, 6 runs (20 atoms, 256 k-points, spin-polarised): from 23 s (bands at 192 k-points) to 87 s (bands at 320 k-points) on 16 vCPUs (AMD EPYC), summing to 4.5 min.", "BoltzTraP2, band interpolation and Boltzmann transport (20 atoms, 12 bands, 510 irreducible k-points): 24 s on 4 vCPUs (AMD EPYC).", "Together these used 74 vCPU-minutes."]}}